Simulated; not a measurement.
{"formula": "Rb2RuBr4F2", "space_group": "C2/m", "property": "effective masses", "method": {"name": "r²SCAN+rVV10 without spin–orbit coupling or phonons, as the bare bands' conductivity masses, averaged over each edge's carriers at 300 K", "program": "The DFT code and BoltzTraP2 26.3.1"}, "notes": ["A carrier's mass is the harmonic mean over directions.", "The distance to the next band is the least at one k-point, among the states within 0.1 eV of the edge.", "The moments are held in their order, which a real crystal may have lost at 300 K. Another order, even of nearly the same energy, can halve or double a heavy mass.", "Values are capped at 50 mₑ. A heavier mass is only rough, and the interpolation's noise can make it far too light.", "The remaining notes are on the crystal's structure and ground state.", "Without a U, the gap in r²SCAN+rVV10 of a compound with moments on an open d shell can be several times too narrow.", "r²SCAN+rVV10 can choose the wrong magnetic order, or give one to a crystal that really has none."], "caution": "Some of these results are doubtful; see the notes after them.", "values": {"electron_mass_mₑ": "over 50", "electron_masses_by_direction_mₑ": {"along b": 48, "normal to the bc plane": "over 50", "along c": "over 50"}, "electron_density_of_states_mass_mₑ": 25, "effective_density_of_conduction_states_at_300_K_per_cm3": 3.2e+21, "distance_to_the_next_conduction_band_of_its_spin_eV": 0.0, "hole_mass_mₑ": 2.8, "hole_masses_by_direction_mₑ": {"along b": 1.7, "along c": 2.0, "normal to the bc plane": "over 50"}, "hole_density_of_states_mass_mₑ": 4.1, "effective_density_of_valence_states_at_300_K_per_cm3": 2.1e+20, "distance_to_the_next_valence_band_of_its_spin_eV": 0.5}, "structure": {"cell": {"a": 11.826, "b": 7.335, "c": 7.286, "beta": 128.03}, "sites": [["Rb", "4i", 0.2506, 0, 0.6971], ["Ru", "2a", 0, 0, 0], ["Br", "8j", 0.034, 0.2411, 0.794], ["F", "4i", 0.1991, 0, 0.2515]], "relaxed_in": "r²SCAN+rVV10", "starting_structure": "a calculated one from the Alexandria database"}, "ground_state": {"method": "r²SCAN+rVV10", "program": "dft", "energy_above_hull_meV_per_atom": 20, "magnetic_order": "antiferromagnetic"}, "notes_on_the_results": {"notes": ["Electrons: 47.9 mₑ along b, 89 normal to the bc plane and 200 along c, with a harmonic mean of 81. Their density-of-states mass, with all bands and valleys, is 25.2 mₑ. At the edge's own wavevector, the next band of its spin lies 0.04 eV higher. Among the states within 0.1 eV of the edge, that vertical distance falls to zero.", "Holes: 1.72 mₑ along b, 2.01 along c and 6600 normal to the bc plane, with a harmonic mean of 2.78. Their density-of-states mass, with all bands and valleys, is 4.07 mₑ. At the edge's own wavevector, the next band of its spin lies 0.52 eV lower. Among the states within 0.1 eV of the edge, that vertical distance falls to about 0.50 eV.", "The gap of these bands, 0.87 eV, is well under HSE06's, 2.29, so their edges may be other states than the real ones, or have other shapes.", "The magnetic cell is twice as large as the crystal's primitive cell. That folds the bands, so the next band can be the same one, brought from another wavevector.", "The remaining notes are on the crystal's structure and ground state.", "The ground state leaves out spin–orbit coupling, which is strong on Ru, and can change or remove the moments, and with them the order and any gap."], "on_the_method": {"known_error": "We have no test on magnets or on bands as narrow as its electrons', whose masses depend strongly on the functional, and whose real carriers often hop as small polarons."}}, "run_times": {"this_property": ["r²SCAN+rVV10 single point with band energies, 5 runs (18 atoms, 72 k-points, spin-polarised): from 52 s (bands at 33 k-points) to 1.9 min (bands at 143 k-points) on 16 vCPUs (Intel Xeon), summing to 7.5 min.", "BoltzTraP2, band interpolation and Boltzmann transport (18 atoms, 8 bands, 344 irreducible k-points): 3 s on 4 vCPUs (AMD EPYC).", "Together these used 2.0 vCPU-hours."]}}